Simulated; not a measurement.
{"formula": "YScO2S", "space_group": "P4mm", "property": "piezoelectric response", "method": {"name": "r²SCAN, from the Berry phases and stresses of strained cells, the Born charges and the vibrations at Γ, at 0 K", "program": "dft", "known_error": "In our tests of r²SCAN on three crystals like wurtzite, d₃₃ was 2 to 20% from the measured one, and a soft crystal's coefficients, or those whose electrons' and atoms' parts largely cancel, can be much further off."}, "notes": ["The coefficients are the independent ones of one domain, in Voigt's notation, with x along a and y in the plane of a and b. e is for a held strain, and d for a free crystal. Both change sign in the inverted crystal.", "The remaining notes are on the crystal's structure and ground state.", "The gap in r²SCAN is typically 20 to 30% too narrow, by our tests."], "caution": "Some of these results are doubtful; see the notes after them.", "values": {"largest_longitudinal_e_C_per_m2": 0.43, "largest_longitudinal_d_pC_per_N": 4.7, "largest_shear_d_pC_per_N": 10.4, "size_of_hydrostatic_d_pC_per_N": 2.5, "largest_longitudinal_g_mV_m_per_N": 43.1, "largest_thickness_coupling_k2_percent": 1.4, "largest_shear_thickness_coupling_k2_percent": 1.3, "largest_clamped_film_e31f_C_per_m2": 0.2, "largest_harvesting_figure_GPa": 0.31, "e_C_per_m2": {"e15": 0.17, "e31": 0.13, "e33": 0.43}, "d_pC_per_N": {"d15": 10.4, "d31": -0.3, "d33": 3.1}, "elastic_constants_GPa": {"C11": 205, "C12": 64.1, "C13": 70.1, "C33": 156, "C44": 16.7, "C66": 83.3}}, "structure": {"cell": {"a": 3.82, "c": 5.832}, "sites": [["Y", "1a", 0, 0, 0], ["Sc", "1b", 0.5, 0.5, 0.3408], ["O", "2c", 0.5, 0, 0.2156], ["S", "1b", 0.5, 0.5, 0.7695]], "relaxed_in": "r²SCAN", "starting_structure": "a calculated one from the Open Quantum Materials Database"}, "ground_state": {"method": "r²SCAN", "program": "dft", "energy_above_hull_meV_per_atom": 38, "magnetic_order": "none"}, "notes_on_the_results": {"notes": ["The longitudinal e is largest in size along c, at +0.43 C/m². Of that, −0.56 comes from the electrons with the atoms held, and +0.99 from the atoms' shifts.", "A plate's most nearly longitudinal thickness vibration has a coupling k² of up to 1.4%, with the plate's normal along c. Along it, the static permittivity with the cell held is 9.7, and the stiffness against stretching is 156 GPa. A shear thickness vibration's k² is up to 1.3%, with the normal along any direction normal to c. Its motion is along (x, y, z) = (0.00, 0.00, 1.00) if the normal lies along x, with an e of 0.17 C/m² in size and a stiffness at zero field of 16.7 GPa. The static permittivity along that normal is 15.0.", "In a film that its substrate holds in the plane, the transverse coefficient e₃₁,f, which is the charge on its faces for a stretch in the plane, is up to 0.20 C/m² in size, with the film's normal along (x, y, z) = (0.65, 0.65, 0.39). With that normal, e₃₁,f is −0.20 C/m² for a stretch along (x, y, z) = (−0.28, −0.28, 0.92), against −0.09 for one across that. Of the −0.20, −0.49 comes from the electrons with the atoms held, and +0.29 from the atoms' shifts, to which the vibration at 143 cm⁻¹ (83% S and 12% Y, by kinetic energy) gives +0.73. The harvesting figure e₃₁,f²/ε is up to 0.31 GPa, with the normal along (x, y, z) = (0.64, 0.64, 0.42), where the film's relative permittivity is 14.2.", "In size, the largest longitudinal d is 4.7 pC/N, along any direction 46° from c. The largest voltage coefficient g of a plate with electrodes on its faces, which is d over the free crystal's permittivity, both along its normal, is 43.1 mV m/N, along any direction 37° from c. The largest shear coefficient of any cut is 10.4 pC/N in size, with the field along any direction normal to c, and the shear in a plane that contains the field. The hydrostatic coefficient, which is the polarisation that an equal pressure on all sides gives, is 2.5 pC/N in size. For a field along the polar axis, in whichever sense gives the larger result, the least of the three principal strain coefficients is −0.3 pC/N. That is no further from zero than its error of 0.8 pC/N, so its sign isn't settled."]}, "run_times": {"this_property": ["r²SCAN DFPT Γ-point phonons, permittivity and Born charges with their ground state (5 atoms, 100 k-points, further k-points of its own for the field's response): 19 s on 4 vCPUs (AMD EPYC).", "r²SCAN single point with Berry-phase polarisation, 5 runs (5 atoms, 245 k-points): 6 to 13 s each on 4 vCPUs, summing to 49 s.", "Together these used 4.5 vCPU-minutes."]}}